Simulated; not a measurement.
{"formula": "KNaPbF6", "space_group": "P-31c", "property": "refractive index and optical absorption", "method": {"name": "r²SCAN by independent particles, moved to HSE06's gap, without excitons, local fields, phonons or spin–orbit coupling", "program": "dft", "known_error": "In our tests on 54 crystals with direct gaps over 1.2 eV, it missed the refractive index measured below the gap by 3% on average, while Abbe numbers were about a quarter too high, and absorption near the edge was often only half the measured."}, "notes": ["If p, d or f levels of Pb form a band edge, spin–orbit coupling mixes them, which can brighten a weak or forbidden transition, though not one that parity forbids, and can shrink the spread between polarisations.", "The onsets rest on HSE06's gap, which is too narrow in such halides, and leave out excitons, which lower a real edge and so take back part of that error. In our tests on five, that gap lay from 1.5 eV under the measured edge of absorption to 0.3 above it.", "The remaining notes are on the crystal's structure and ground state.", "The gap of a halide in r²SCAN is typically 25 to 35% too narrow, by our tests."], "caution": "The crystal's structure or ground state is in some doubt; see the notes after the results.", "values": {"refractive_index_at_long_wavelengths": 1.42, "electronic_permittivity": 2.03, "refractive_index_at_589_nm": 1.44, "refractive_index_at_589_nm_by_polarisation": {"across c": 1.44, "along c": 1.43}, "birefringence_at_long_wavelengths": 0.017, "birefringence_at_589_nm": 0.018, "abbe_number": 48, "onset_of_direct_absorption_at_1_per_μm_eV": 6.04, "onset_above_band_gap_eV": 0.2, "onset_of_direct_absorption_at_10_per_μm_eV": 6.28, "direct_absorption_at_589_nm_per_μm": 0, "efficiency_of_an_ideal_solar_cell_0.5_μm_thick_by_direct_absorption_percent": 0.0}, "structure": {"cell": {"a": 5.865, "c": 10.874}, "sites": [["K", "2b", 0, 0, 0], ["Na", "2c", "1/3", "2/3", 0.25], ["Pb", "2d", "2/3", "1/3", 0.25], ["F", "12i", 0.0282, 0.3814, 0.6447]], "relaxed_in": "r²SCAN", "starting_structure": "a calculated one from the Alexandria database"}, "ground_state": {"method": "r²SCAN", "program": "dft", "energy_above_hull_meV_per_atom": 18, "magnetic_order": "none"}, "notes_on_the_results": {"notes": ["Every transition is moved up by 1.27 eV, which makes the least direct gap 5.84 eV, as in HSE06. That is also its band gap.", "The transition across r²SCAN's least direct gap, at Γ, is weak: its Kane energy 2|p|²/m is 0.01 eV, as a mean over polarisations (0.02 across c and 0.00 along c). That is summed over the 2 transitions within about 0.03 eV of the lowest. The first transition at that point whose mean Kane energy is 1 eV or more lies 0.38 eV higher.", "Some polarisation reaches 1 per μm at 6.01 eV, and at 6.09 eV all of them do, a spread of 0.08 eV. By axis, it is first reached at 6.09 eV across c and 6.01 eV along c.", "Up to 13 eV, the mean ε₂, smoothed by 0.1 eV, has peaks of 2.0 at 6.8 eV, 5.9 at 8.5 eV, 1.5 at 11.2 eV and 1.5 at 12.5 eV.", "The remaining notes are on the crystal's structure and ground state.", "The crystal lies 18 meV per atom above another structure of this formula, one built by analogy with a form of KNaSnF₆, in space group Pna2_1."]}, "run_times": {"this_property": ["HSE06 single point with band energies (18 atoms, 32 k-points, bands at 1 k-point): 11 s on 16 vCPUs (AMD EPYC).", "r²SCAN single point with independent-particle optics (18 atoms, 75 k-points, 139 bands, k·p interpolation between the k-points): 67 s on 4 vCPUs (Intel Xeon).", "r²SCAN single point with independent-particle optics (18 atoms, 75 k-points, 1 k-point for the optics, 39 empty bands): 28 s on 4 vCPUs (Intel Xeon).", "Together these used 9.3 vCPU-minutes."]}}